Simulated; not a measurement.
{"formula": "YSiS3", "space_group": "P2_1/c", "property": "infrared spectrum", "method": {"name": "r²SCAN, from the harmonic vibrations at Γ and the Born charges", "program": "dft", "known_error": "In our tests of r²SCAN on 200 measured infrared and Raman lines of 41 crystals, half of the frequencies were within 1.6% and nine in ten within 7%, soft ones worst, but no intensity was compared with a measurement."}, "notes": ["By symmetry, the optical modes are 15Ag + 15Bg, seen in Raman spectra alone; and 14Au + 13Bu, seen in infrared spectra alone.", "Only a few kinds of bond are examined in naming a mode's motion, so it may also stretch others.", "The lines are at their harmonic, transverse frequencies. Stability away from Γ wasn't calculated. Intensities are areas, averaged over directions and for a mole of the formula as it's written. A relative one has the largest as 100, and is null where symmetry forbids the line. Brackets give the direction of the field that is absorbed. Only the main shares of the kinetic energy are given.", "The remaining notes are on the crystal's structure and ground state.", "The gap in r²SCAN is typically 20 to 30% too narrow, by our tests."], "values": {"infrared_active_lines": 27, "strongest_line_cm-1": 530, "its_intensity_km_per_mol": 335, "total_intensity_km_per_mol": 2264, "highest_polar_longitudinal_frequency_cm-1": 583, "lines": [{"frequency_cm-1": 35, "symmetry": "Au (∥ b)", "relative_intensity": 0, "raman_active": false, "kinetic_energy": "S 48%, Y 48%", "motion": "stretches Y–S"}, {"frequency_cm-1": 56, "symmetry": "Bg", "relative_intensity": null, "raman_active": true, "kinetic_energy": "Y 59%, S 39%", "motion": "stretches Y–S"}, {"frequency_cm-1": 78, "symmetry": "Ag", "relative_intensity": null, "raman_active": true, "kinetic_energy": "Y 88%", "motion": "stretches Y–S"}, {"frequency_cm-1": 96, "symmetry": "Ag", "relative_intensity": null, "raman_active": true, "kinetic_energy": "Y 82%, S 18%"}, {"frequency_cm-1": 96, "symmetry": "Bu (⊥ b)", "relative_intensity": 53, "raman_active": false, "kinetic_energy": "S 54%, Y 34%", "motion": "stretches Y–S"}, {"frequency_cm-1": 96, "symmetry": "Bg", "relative_intensity": null, "raman_active": true, "kinetic_energy": "Y 76%, S 21%"}, {"frequency_cm-1": 100, "symmetry": "Au (∥ b)", "relative_intensity": 2, "raman_active": false, "kinetic_energy": "Y 51%, S 32%, Si 17%"}, {"frequency_cm-1": 112, "symmetry": "Ag", "relative_intensity": null, "raman_active": true, "kinetic_energy": "Y 74%, S 25%"}, {"frequency_cm-1": 113, "symmetry": "Bu (⊥ b)", "relative_intensity": 19, "raman_active": false, "kinetic_energy": "Y 60%, S 30%"}, {"frequency_cm-1": 123, "symmetry": "Bg", "relative_intensity": null, "raman_active": true, "kinetic_energy": "Y 51%, S 41%"}, {"frequency_cm-1": 124, "symmetry": "Au (∥ b)", "relative_intensity": 0, "raman_active": false, "kinetic_energy": "S 52%, Y 44%"}, {"frequency_cm-1": 132, "symmetry": "Bu (⊥ b)", "relative_intensity": 24, "raman_active": false, "kinetic_energy": "S 54%, Y 25%, Si 21%"}, {"frequency_cm-1": 142, "symmetry": "Ag", "relative_intensity": null, "raman_active": true, "kinetic_energy": "S 84%", "motion": "turns Si₂S₆ groups"}, {"frequency_cm-1": 143, "symmetry": "Au (∥ b)", "relative_intensity": 0, "raman_active": false, "kinetic_energy": "S 55%, Si 25%, Y 21%"}, {"frequency_cm-1": 147, "symmetry": "Au (∥ b)", "relative_intensity": 49, "raman_active": false, "kinetic_energy": "Y 56%, S 31%", "motion": "stretches Y–S"}, {"frequency_cm-1": 151, "symmetry": "Bu (⊥ b)", "relative_intensity": 31, "raman_active": false, "kinetic_energy": "Y 43%, S 41%, Si 15%", "motion": "stretches Y–S"}, {"frequency_cm-1": 156, "symmetry": "Ag", "relative_intensity": null, "raman_active": true, "kinetic_energy": "S 69%, Y 27%"}, {"frequency_cm-1": 159, "symmetry": "Bg", "relative_intensity": null, "raman_active": true, "kinetic_energy": "S 57%, Y 39%"}, {"frequency_cm-1": 167, "symmetry": "Bg", "relative_intensity": null, "raman_active": true, "kinetic_energy": "S 67%, Y 31%", "motion": "stretches Y–S"}, {"frequency_cm-1": 168, "symmetry": "Bu (⊥ b)", "relative_intensity": 17, "raman_active": false, "kinetic_energy": "S 81%, Y 18%", "motion": "bends Si₂S₆ groups"}, {"frequency_cm-1": 175, "symmetry": "Ag", "relative_intensity": null, "raman_active": true, "kinetic_energy": "S 78%", "motion": "turns Si₂S₆ groups"}, {"frequency_cm-1": 179, "symmetry": "Au (∥ b)", "relative_intensity": 6, "raman_active": false, "kinetic_energy": "S 61%, Si 23%, Y 15%"}, {"frequency_cm-1": 180, "symmetry": "Bu (⊥ b)", "relative_intensity": 25, "raman_active": false, "kinetic_energy": "S 68%, Si 17%, Y 15%", "motion": "bends Si₂S₆ groups"}, {"frequency_cm-1": 188, "symmetry": "Bg", "relative_intensity": null, "raman_active": true, "kinetic_energy": "S 76%", "motion": "turns Si₂S₆ groups"}, {"frequency_cm-1": 194, "symmetry": "Ag", "relative_intensity": null, "raman_active": true, "kinetic_energy": "S 86%", "motion": "bends Si₂S₆ groups"}, {"frequency_cm-1": 194, "symmetry": "Au (∥ b)", "relative_intensity": 3, "raman_active": false, "kinetic_energy": "S 89%", "motion": "bends Si₂S₆ groups"}, {"frequency_cm-1": 202, "symmetry": "Au (∥ b)", "relative_intensity": 1, "raman_active": false, "kinetic_energy": "S 81%", "motion": "bends Si₂S₆ groups"}, {"frequency_cm-1": 206, "symmetry": "Bg", "relative_intensity": null, "raman_active": true, "kinetic_energy": "S 75%, Si 18%", "motion": "bends Si₂S₆ groups"}, {"frequency_cm-1": 212, "symmetry": "Bu (⊥ b)", "relative_intensity": 21, "raman_active": false, "kinetic_energy": "S 84%", "motion": "bends Si₂S₆ groups"}, {"frequency_cm-1": 218, "symmetry": "Ag", "relative_intensity": null, "raman_active": true, "kinetic_energy": "S 90%", "motion": "bends Si₂S₆ groups"}, {"frequency_cm-1": 222, "symmetry": "Bg", "relative_intensity": null, "raman_active": true, "kinetic_energy": "S 84%", "motion": "bends Si₂S₆ groups"}, {"frequency_cm-1": 229, "symmetry": "Au (∥ b)", "relative_intensity": 4, "raman_active": false, "kinetic_energy": "S 92%", "motion": "bends Si₂S₆ groups"}, {"frequency_cm-1": 237, "symmetry": "Au (∥ b)", "relative_intensity": 3, "raman_active": false, "kinetic_energy": "S 92%", "motion": "bends Si₂S₆ groups"}, {"frequency_cm-1": 241, "symmetry": "Bu (⊥ b)", "relative_intensity": 13, "raman_active": false, "kinetic_energy": "S 82%, Si 17%", "motion": "bends Si₂S₆ groups"}, {"frequency_cm-1": 247, "symmetry": "Ag", "relative_intensity": null, "raman_active": true, "kinetic_energy": "S 98%", "motion": "bends Si₂S₆ groups"}, {"frequency_cm-1": 247, "symmetry": "Bu (⊥ b)", "relative_intensity": 6, "raman_active": false, "kinetic_energy": "S 81%", "motion": "bends Si₂S₆ groups"}, {"frequency_cm-1": 256, "symmetry": "Ag", "relative_intensity": null, "raman_active": true, "kinetic_energy": "S 83%", "motion": "bends Si₂S₆ groups"}, {"frequency_cm-1": 257, "symmetry": "Bg", "relative_intensity": null, "raman_active": true, "kinetic_energy": "S 80%", "motion": "bends Si₂S₆ groups"}, {"frequency_cm-1": 267, "symmetry": "Bg", "relative_intensity": null, "raman_active": true, "kinetic_energy": "S 88%", "motion": "bends Si₂S₆ groups"}, {"frequency_cm-1": 273, "symmetry": "Ag", "relative_intensity": null, "raman_active": true, "kinetic_energy": "S 84%", "motion": "bends Si₂S₆ groups"}, {"frequency_cm-1": 281, "symmetry": "Au (∥ b)", "relative_intensity": 75, "raman_active": false, "kinetic_energy": "S 71%, Si 21%", "motion": "bends Si₂S₆ groups"}, {"frequency_cm-1": 282, "symmetry": "Bg", "relative_intensity": null, "raman_active": true, "kinetic_energy": "S 97%", "motion": "bends Si₂S₆ groups"}, {"frequency_cm-1": 288, "symmetry": "Bu (⊥ b)", "relative_intensity": 51, "raman_active": false, "kinetic_energy": "S 80%, Si 17%", "motion": "bends Si₂S₆ groups"}, {"frequency_cm-1": 373, "symmetry": "Ag", "relative_intensity": null, "raman_active": true, "kinetic_energy": "S 92%", "motion": "stretches Si–S symmetrically"}, {"frequency_cm-1": 374, "symmetry": "Bg", "relative_intensity": null, "raman_active": true, "kinetic_energy": "S 92%", "motion": "stretches Si–S symmetrically"}, {"frequency_cm-1": 413, "symmetry": "Au (∥ b)", "relative_intensity": 19, "raman_active": false, "kinetic_energy": "S 76%, Si 24%", "motion": "stretches Si–S symmetrically"}, {"frequency_cm-1": 415, "symmetry": "Bu (⊥ b)", "relative_intensity": 14, "raman_active": false, "kinetic_energy": "S 81%, Si 19%", "motion": "stretches Si–S symmetrically"}, {"frequency_cm-1": 507, "symmetry": "Ag", "relative_intensity": null, "raman_active": true, "kinetic_energy": "Si 64%, S 36%", "motion": "stretches Si–S antisymmetrically"}, {"frequency_cm-1": 520, "symmetry": "Bg", "relative_intensity": null, "raman_active": true, "kinetic_energy": "Si 63%, S 36%", "motion": "stretches Si–S antisymmetrically"}, {"frequency_cm-1": 530, "symmetry": "Bu (⊥ b)", "relative_intensity": 100, "raman_active": false, "kinetic_energy": "Si 61%, S 38%", "motion": "stretches Si–S antisymmetrically"}, {"frequency_cm-1": 541, "symmetry": "Au (∥ b)", "relative_intensity": 46, "raman_active": false, "kinetic_energy": "Si 62%, S 38%", "motion": "stretches Si–S antisymmetrically"}, {"frequency_cm-1": 548, "symmetry": "Ag", "relative_intensity": null, "raman_active": true, "kinetic_energy": "Si 63%, S 37%", "motion": "stretches Si–S antisymmetrically"}, {"frequency_cm-1": 556, "symmetry": "Bg", "relative_intensity": null, "raman_active": true, "kinetic_energy": "Si 64%, S 36%", "motion": "stretches Si–S antisymmetrically"}, {"frequency_cm-1": 566, "symmetry": "Bu (⊥ b)", "relative_intensity": 66, "raman_active": false, "kinetic_energy": "Si 62%, S 37%", "motion": "stretches Si–S antisymmetrically"}, {"frequency_cm-1": 569, "symmetry": "Au (∥ b)", "relative_intensity": 25, "raman_active": false, "kinetic_energy": "Si 62%, S 38%", "motion": "stretches Si–S antisymmetrically"}, {"frequency_cm-1": 608, "symmetry": "Bg", "relative_intensity": null, "raman_active": true, "kinetic_energy": "Si 89%"}, {"frequency_cm-1": 609, "symmetry": "Ag", "relative_intensity": null, "raman_active": true, "kinetic_energy": "Si 90%"}]}, "structure": {"cell": {"a": 6.489, "b": 7.182, "c": 10.977, "beta": 123.32}, "sites": [["Y", "4e", 0.2095, 0.1255, 0.2532], ["Si", "4e", 0.148, 0.6059, 0.067], ["S", "4e", 0.0684, 0.1767, 0.9247], ["S", "4e", 0.2817, 0.6901, 0.9382], ["S", "4e", 0.4164, 0.0221, 0.765]], "relaxed_in": "r²SCAN", "starting_structure": "a calculated one from the Alexandria database"}, "ground_state": {"method": "r²SCAN", "program": "dft", "energy_above_hull_meV_per_atom": 32, "magnetic_order": "none"}, "notes_on_the_results": {"notes": ["The Born charges, as means over directions and each element's atoms, are 3.99 for Y, 2.11 for Si and −2.03 for S. A line's dipole needn't follow from the mean Born charges, since their principal values run from 1.32 to 2.72 for Si and from −2.79 to −0.99 for S."]}, "run_times": {"this_property": ["r²SCAN DFPT Γ-point phonons, permittivity and Born charges with their ground state (20 atoms, 36 k-points, further k-points of its own for the field's response): 74 s on 16 vCPUs (Intel Xeon)."]}}